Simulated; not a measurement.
{"series": "HfO2 with 2 X on cation sites and 2 Nb on cation sites, in a cell of 32 formula units, as a (001) film at -2% strain", "what_changes": "the element X", "about": "These values are gathered from the members' own records, and the series may have further members that aren't given here. A pair of members is compared in the methods that have both. The methods disagree on it if two put it in opposite orders, each by more than any stated margin, and it's otherwise too close to tell if one is within that margin. Signs are counted likewise. A percentage is null where the mean size is within the margin. Agreement between methods doesn't show that they're right.", "quantities": [{"quantity": "the monoclinic (P2₁/c) phase's energy over that of the polar phase in the film's named orientation, in meV per formula unit"}, {"quantity": "the tetragonal (P4₂/nmc) phase's energy over that of the polar phase in the film's named orientation, in meV per formula unit"}, {"quantity": "the best-oriented polar phase's energy over that of the polar phase in the film's named orientation, in meV per formula unit"}, {"quantity": "the polar phase's gap, in eV", "methods_and_checks": ["DFT, from structures that the learned potential PET-MAD proposed. Each semilocal functional has its own relaxations, and any other method is a single point on those of r²SCAN+rVV10. A film is a bulk cell, strained from its own composition's stress-free polar phase. The gap counts a defect's level. The nearest checks against measurements follow. The HSE06 gap, against a film of Hf0.5Zr0.5O2: 6% too high on 1 value (mark 10%). This met our marks."], "agreement": {"margin": 0.03, "all methods": {"on_each_pair's_order": {"agree": 2, "disagree": 0, "too_close_to_tell": 1}}}}, {"quantity": "the barrier to uniform reversal by the tetragonal structure, in meV per formula unit"}, {"quantity": "the barrier to uniform reversal across the cation planes, in meV per formula unit"}, {"quantity": "the barrier on the lowest free path found, in meV per formula unit"}, {"quantity": "the polarisation that reverses by the tetragonal structure, in μC/cm²", "methods_and_checks": ["DFT, from structures that the learned potential PET-MAD proposed. Each semilocal functional has its own relaxations, and any other method is a single point on those of r²SCAN+rVV10. A film is a bulk cell, strained from its own composition's stress-free polar phase. The nearest checks against measurements follow, for r²SCAN+rVV10. The polarisation by the tetragonal route, against spontaneous ones inferred from Y-doped HfO2 films: 12% off on 3 values (mark 20%). This met our marks. That polarisation, against √3 times the remanent one of (111) HfO2 films with Ce, Y or Zr: 2.1 times as large on 5 values (mark 20%); the changes are 46% off; 2 of 2 go the right way. This missed our marks. A remanent value counts only the part of a film that is polar and switches."], "agreement": {"margin": 0.3, "all methods": {"on_each_pair's_order": {"agree": 2, "disagree": 0, "too_close_to_tell": 1}}}}, {"quantity": "the polarisation that reverses across the cation planes, in μC/cm²", "methods_and_checks": ["DFT, from structures that the learned potential PET-MAD proposed. Each semilocal functional has its own relaxations, and any other method is a single point on those of r²SCAN+rVV10. A film is a bulk cell, strained from its own composition's stress-free polar phase. The nearest checks against measurements follow, for r²SCAN+rVV10. The polarisation by the tetragonal route, against spontaneous ones inferred from Y-doped HfO2 films: 12% off on 3 values (mark 20%). This met our marks. That polarisation, against √3 times the remanent one of (111) HfO2 films with Ce, Y or Zr: 2.1 times as large on 5 values (mark 20%); the changes are 46% off; 2 of 2 go the right way. This missed our marks. A remanent value counts only the part of a film that is polar and switches."], "agreement": {"margin": 0.3, "all methods": {"on_each_pair's_order": {"agree": 3, "disagree": 0}}}}]}